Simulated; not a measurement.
{"formula": "Y2ZrNi2", "space_group": "Immm", "property": "Bader charges", "method": {"name": "r²SCAN, with Bader's analysis of the density", "program": "our DFT code", "known_error": "In our tests on over 100 crystals, our DFT code's and VASP's mean charges of an element differed by 0.01 e in the median, and by about 0.3 e at most, in perchlorates, where our DFT code's match a calculation with all the electrons."}, "notes": ["A Bader charge is not an oxidation state: in a salt it's usually smaller, and in an alloy it also counts how the atoms share the space.", "Our own script averages the atoms' charges, and gives any maximum of the density on a bond between two like atoms of a non-metal or metalloid to those atoms.", "Electrons between the atoms, as in an electride, count as an atom's unless the density has a maximum there."], "structure": {"cell": {"a": 3.682, "b": 6.038, "c": 9.429}, "sites": [["Y", "4i", 0, 0, 0.3011], ["Zr", "2b", 0, 0.5, 0.5], ["Ni", "4g", 0, 0.2944, 0]], "relaxed_in": "r²SCAN", "starting_structure": "a calculated one from the Alexandria database"}, "values": {"mean_charges_e": {"Y": 1.45, "Zr": 0.48, "Ni": -1.69}, "mean_basin_volumes_Å3": {"Y": 17.6, "Zr": 22.5, "Ni": 23.6}}, "ground_state": {"method": "r²SCAN", "program": "our DFT code", "energy_above_hull_meV_per_atom": 63, "magnetic_order": "none"}, "run_times": {"this_property": ["Our DFT code, r²SCAN single point with Bader charges (5 atoms, 864 k-points): 19 s on 4 vCPUs (AMD EPYC)."]}}